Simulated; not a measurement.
{"formula": "CuGaSe2", "space_group": "I-42d", "property": "point defect", "of": {"defect": "Si on Ga's site"}, "method": {"name": "HSE06 supercell at one k-point, with the atoms relaxed from where r²SCAN left them after a search in PBEsol, and corrected for its size, with r²SCAN's changes of energy in a larger supercell of 128 atoms", "program": "VASP 6.6.1, with our DFT code for the band gap and the permittivities, and pydefect 0.10.1 for the correction", "known_error": "Twenty donors' levels were 0.13 eV from measured ones on average, but the eight deeper than 0.1 eV were 0.3 off and the worst 1.2; those tests had no larger supercell and no relaxation in the hybrid."}, "notes": ["Charges from +1 to −1 were calculated, in a supercell of 48 atoms whose images lie 10.5 Å apart. There, at one mean-value k-point, away from Γ, VASP relaxed nine defect structures with PBEsol, and then, with r²SCAN, the best at each charge that the defect held. A relaxation stops, often at its first step in the second functional, once it is predicted to gain under 4 meV more in the first or 8 meV in the second, and that gain is counted. One that runs out of steps may have up to 50 meV left. The size correction (after Kumagai and Oba) uses a static permittivity of 11.7 to 12.5 by axis.", "A DX centre isn't ruled out, since the search has missed that deep state of charge −1 in other such donors. Only the nearest neighbours are listed, so longer bonds may be left out.", "A shallow level's depth isn't the hybrid's own, since the model takes its mass and permittivity from the study in r²SCAN.", "The remaining notes are on the crystal's structure and ground state.", "r²SCAN puts Cu's and Ag's filled d levels too high, so such a compound's gap is typically 0.6 to 1.1 eV too narrow, and can close."], "values": {"host_band_gap_eV": 1.42, "stable_charges": [1, 0], "further_charges_may_be_stable": true, "transition_levels": [{"charges": "+1/0", "above_valence_band_eV": 1.41, "below_conduction_band_eV": 0.01, "kind": "shallow donor"}]}, "structure": {"cell": {"a": 5.608, "c": 11.099}, "sites": [["Cu", "4a", 0, 0, 0], ["Ga", "4b", 0, 0, 0.5], ["Se", "8d", 0.2464, 0.25, 0.125]], "relaxed_in": "r²SCAN", "starting_structure": "a measured one from the Crystallography Open Database"}, "ground_state": {"method": "r²SCAN", "program": "our DFT code", "energy_above_hull_meV_per_atom": 0, "magnetic_order": "none"}, "notes_on_the_results": {"notes": ["VASP then relaxed the perfect cell and three of the defect's structures in HSE06, on the same lattice. The perfect cell's atoms moved by up to 0.03 Å, which gained 0.07 eV, and the defect's structures were given the same moves beforehand. The valence-band top is the perfect cell's highest level, moved by r²SCAN's step from its k-point to the true top. The gap of 1.42 eV is HSE06's by our DFT code on r²SCAN's structure, plus the 0.07 eV by which relaxing widened it at the cell's k-point.", "With r²SCAN, VASP also relaxed the states that are stable or nearly so in a larger supercell, of 128 atoms whose images lie 15.8 Å apart, and corrected them likewise. That changed their energies by 0.00 eV at +1 and −0.03 eV at 0. HSE06 wasn't run in that cell, and its energies at those charges are given the same changes.", "As the Fermi level rises through the gap, the defect's charge goes from +1 to 0. (+1/0) is shallow: no deeper state of its electron was found, and a hydrogen-like model with a calculated band mass of 0.1 free-electron masses binds it by roughly 0.01 eV. No negative state was found to be stable in the gap (though the crossing (+1/−1) lies only 0.24 eV inside the conduction band).", "Counting from the valence-band top, the study from r²SCAN's energies, in HSE06's gap of 1.35 eV on r²SCAN's structure, has (+1/0) shallow, about 0.01 eV from the conduction-band bottom by a hydrogen-like model.", "At a charge of +1, it has 4 Se at 2.31 Å, where Ga had 4 Se at 2.42 Å.", "At a charge of −1 it can rearrange, but the best such structure that was found misses being stable by 0.49 eV where it comes nearest: it has 3 Se at 2.43 to 2.46 Å and 2 Cu at 2.61 to 2.68 Å, where Ga had 4 Se at 2.42 Å, and lies 1.6 Å off the site.", "The defect's own relaxation in HSE06 gained 0.01 eV at +1, 0.00 eV at 0 and 0.04 eV at −1."]}, "run_times": {"this_property": ["Our DFT code, r²SCAN single point (8 atoms, 75 k-points): 12 s on 4 vCPUs (Intel Xeon).", "Our DFT code, HSE06 single point with band energies (8 atoms, 5×5×5 k-mesh, bands at 1 k-point): 2.5 min on 16 vCPUs (Intel Xeon).", "Our DFT code, r²SCAN single point with band energies (8 atoms, 5×5×5 k-mesh, bands at 4 k-points): 17 s on 4 vCPUs (Intel Xeon).", "Our DFT code, r²SCAN DFPT Γ-point phonons, permittivity and Born charges with their ground state (8 atoms, 245 k-points, 245-point k-mesh for the density and further k-points of its own for the field's response): 2.4 min on 16 vCPUs (Intel Xeon).", "pydefect, finite-size charge corrections, 15 runs: 1 to 3 s each on 4 vCPUs (AMD EPYC), summing to 34 s.", "Its runs, timed or not, include those on the perfect crystal, and the semilocal search for the defect's structures."]}}